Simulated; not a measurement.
{"formula": "Ca4RhAg3", "space_group": "R-3m", "property": "relaxed structure and formation energy", "method": {"name": "r²SCAN", "program": "dft", "known_error": "On alloys and other crystals with few anions or none in our tests, it missed measured formation enthalpies by 0.05 eV per atom and volumes by 1.5% on average. Its competing phases and elements may have used any of our builds. Put on one zero, their energies agreed within 0.13 meV per atom in nine of ten, but about one magnetic run in fifty ended in another state."}, "notes": ["A learned potential took the relaxation's first steps, and DFT finished it. No distortion of lower symmetry was looked for, except any that an order of spins or orbitals brings, so the crystal may be unstable against one.", "The hull is built from a list of measured and predicted phases of these elements, in the same method. Most of those were relaxed by a learned potential and then loosely by DFT, which in a few left the potential's cell as it was.", "In our tests the cohesive energies of 22 transition metals missed by 0.4 eV per atom on average, and a compound carries its elements' errors in proportion.", "The states at the Fermi level are averaged over about 0.1 eV.", "A label such as Ca1 counts that element's sites, in the structure's order.", "The formation energy is relative to fcc Ca, fcc Rh and fcc Ag.", "Our list of phases has no other structure of this formula, so none was compared."], "structure": {"cell": {"a": 5.114, "c": 24.971}, "sites": [["Ca", "6c", 0, 0, 0.1188], ["Ca", "6c", 0, 0, 0.3697], ["Rh", "3a", 0, 0, 0], ["Ag", "3b", 0, 0, 0.5], ["Ag", "6c", 0, 0, 0.248]], "relaxed_in": "r²SCAN", "before_relaxation": {"source": "a calculated one from the Alexandria database", "space_group": "R-3m", "cell": {"a": 5.157, "c": 25.109}, "sites": [["Ca", "6c", 0, 0, 0.1189], ["Ca", "6c", 0, 0, 0.3699], ["Rh", "3a", 0, 0, 0], ["Ag", "3b", 0, 0, 0.5], ["Ag", "6c", 0, 0, 0.2478]]}}, "values": {"formation_energy_eV_per_atom": -0.301, "energy_above_hull_meV_per_atom": 31, "cohesive_energy_eV_per_atom": 3.1, "band_gap_eV": 0.0, "states_at_fermi_level_per_eV_per_atom": 0.42, "unenhanced_sommerfeld_coefficient_mJ_per_K2_per_mol_of_atoms": 0.99, "density_g_per_cm3": 5.17, "volume_Å3_per_atom": 23.56, "magnetic_order": "none", "dimensions_of_bonding": 3, "is_polar": false, "nearest_neighbours_Å": {"Ca–Rh": 2.97, "Ca–Ag": 3.04}, "neighbours": {"Ca1": "1 Rh at 2.97 Å, 7 Ag (3 at 3.07, 3 at 3.19 and 1 at 3.23 Å) and 3 Ca at 3.60 Å", "Ca2": "5 Ag (1 at 3.04, 3 at 3.20 and 1 at 3.25 Å), 3 Rh at 3.09 Å and 6 Ca (3 at 3.47 and 3 at 3.60 Å)", "Rh": "8 Ca (2 at 2.97 and 6 at 3.09 Å) [cube]", "Ag1": "8 Ca (6 at 3.19 and 2 at 3.25 Å) and 6 Ag at 3.58 Å", "Ag2": "8 Ca at 3.04 to 3.23 Å and 3 Ag at 3.58 Å"}, "shortest_distances_of_other_pairs_Å": {"Rh–Ag": 3.64}, "lowest_mixture_of_other_formulas": [{"formula": "CaAg", "space_group": "Pnma", "share_of_atoms": 0.708, "formation_energy_eV_per_atom": -0.308, "structure_is_by_analogy": true}, {"formula": "Ca5Rh2Ag", "space_group": "I4/mcm", "share_of_atoms": 0.167, "formation_energy_eV_per_atom": -0.346, "structure_is_by_analogy": true}, {"formula": "CaRh2", "space_group": "P6_3/mmc", "share_of_atoms": 0.125, "formation_energy_eV_per_atom": -0.448, "structure_is_by_analogy": true}], "energy_above_that_mixture_meV_per_atom": 31}, "notes_on_the_results": {"notes": ["The CaAg in the mixture lies 2 meV per atom below a measured form, which is in space group Cmcm (COD 1509163).", "No lower state came from starting with parallel spins."]}, "run_times": {"relaxation_and_ground_state": ["The learned potential PET-MAD, first guess at the structure, which DFT may not use (8 atoms): 15 s on 4 vCPUs (AMD EPYC).", "r²SCAN single point, 5 runs (8 atoms): from 7 s (196 k-points, light settings) to 14 s (500 k-points) on 4 vCPUs (AMD EPYC), summing to 55 s.", "r²SCAN relaxation (8 atoms, 242 k-points, 5 steps): 10 s on 16 vCPUs (AMD EPYC).", "r²SCAN single point with band energies (8 atoms, 256 k-points, bands at 150 k-points): 10 s on 16 vCPUs (AMD EPYC).", "Together these used 10 vCPU-minutes."]}}